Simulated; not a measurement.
{"what": "the Al 2p and O 1s XPS lines at a defect", "defect": "a vacancy of O", "place": "3.9 Å into the amorphous Al₂O₃ from interface 2, the N face, (000-1), of Al₀.₂₅Ga₀.₇₅N under Al₂O₃", "stack": "Al₂O₃ on Al₀.₂₅Ga₀.₇₅N(0001)", "series": ["XPS lines: the O vacancy in a stack of Al₂O₃ on Al₀.₂₅Ga₀.₇₅N(0001), by its depth at interface 2, the N face, (000-1), of Al₀.₂₅Ga₀.₇₅N under Al₂O₃"], "model": "The clean cell has 285 atoms and is 11.5 × 11.5 Å in the plane. It repeats 13 Å of Al₀.₂₅Ga₀.₇₅N and 11 Å of amorphous Al₂O₃, with no vacuum. The cell is a periodic stack of 13 Å of Al₀.₂₅Ga₀.₇₅N(0001), at GaN's r²SCAN lattice in the plane, and 11 Å of amorphous Al₂O₃, of about 3.2 g/cm³. The alloy's Al atoms lie at random, while its band edges are those of an ordered crystal. The channel's two faces have 12 N–Al, 10 Ga–O, 4 Al–O, 3 N–H and 1 Ga–H bonds. The film has just enough oxygen to close every shell. The learned potentials NEP89 and PET-MAD melted the film and cooled it over about 110 ps, with restraints that kept the faces' chosen bonds, the layers and a small dipole, and hindered its crystallising. It was chosen from several such quenches for a clean gap and a weak field in the channel, in r²SCAN, as Al₂O₃ on GaN(0001), whose elements were then changed. r²SCAN made and undid 24 defects in it, to let it settle, and relaxed its atoms and its period. A real interface has many local structures, and this is only one model. The disorder of so small a cell leaves a built-in field of about 0.6 V/nm in the film, in HSE06, which shifts its levels with depth. The Al₂O₃ has partly ordered, following the crystal, with its O in five planes, so it is no true glass, though its band edges are taken as the glass's.", "method": "XPS binding energies by ΔSCF in VASP 6.6.1, with plane waves to 420 eV and PAW potentials, in the screened hybrid HSE06, the meta-GGA r²SCAN and the GGA PBEsol, each self-consistent. A binding energy is the total energy with one core electron taken from one atom, less the ground state's, with the atoms held. The valence electrons relax about the hole. The hole is spherical and has no spin, and the other core electrons are frozen, so there are no multiplets, spin–orbit splittings, satellites or widths. The structures were relaxed beforehand in our DFT code's HSE06. The runs have the one k-point (¼, ¼, ¼). The electron leaves the cell, and the hole's periodic images are removed by this study's own solution of Komsa and Pasquarello's model, with the layers' calculated optical permittivities. That leaves a lone hole at its nearest interface, with the thick layer on each side going on for ever, and with any layer of under 8.5 Å between them as it is. No layer has free carriers. The defect has the lowest form that a search found near its site, from starts that were built by rule or proposed by learned potentials. It's named as it was built, and its bonds show what it became. Only a few of the added and near atoms have a hole. Most near ones were picked for a bond to an added atom or for the largest change of their potential in our DFT code, so they aren't typical. Each charge has the spin that a search for lower electronic states found in our DFT code, and keeps it with the hole. Of the charges that stayed at the defect, those given are up to three that HSE06 has lowest as the Fermi level crosses the gap of Al₀.₂₅Ga₀.₇₅N, with the one at its top, and the neutral one of a bare O vacancy. None under −4 was tried, and those over +4 only for some impurities and added protons. The defect's own images are removed by that model too, with static permittivities, and its cell is lined up with the clean stack at the far atoms. The PAW files are Al_GW, Ga_d, H, N and O. VASP's warning from BRMIX comes once, as a charged cell's run starts from neutral atoms' densities, and is harmless there. Where mixing didn't settle, a run went on by direct minimisation, and any error from FEXCP is that first try's.", "known_errors": "Against measurements, this study's HSE06 values (r²SCAN's at metals) were off on average by 0.32 eV (28.4%) in 55 shifts of atoms at interfaces or defects (with the right sign in 50 of the 51 of 0.3 eV or more), 0.33 eV (12.1%) in 16 shifts between layers (with the right sign in 16 of the 16 of 0.3 eV or more) and 0.42 eV (42% of a typical shift of 1 eV) in 38 lines counted from another element's or from a metal's Fermi level. Our marks are 25% with nine right signs in ten for each of the first two groups, and 0.5 eV for the third. By those, the first misses. Without GeO₂'s values, whose miss led us to change Ge's PAW file, the first group was 0.29 eV (26.6%) off, and the first misses. 49 more measured values have no calculated one. A measured peak's assignment to a bonding is itself often inferred, and some were measured on another shell, as Ga's and Ge's 3d. Of the shifts in the first two groups, O's 12 were 0.50 eV (32.1%) off. As a test of the frozen core, HSE06's shifts between gas molecules were set against all-electron ΔSCF in PySCF: Al 2p was, on average over 2 shifts, 0.15 eV (12%) off; O 1s was, on average over 15 shifts, 0.02 eV (1%) off. In r²SCAN, a cell of twice the area moved six shifts in three clean stacks by up to 0.04 eV (4% of a shift of 1 eV), and a 4 × 4 mesh of k-points by up to 0.01. A shift between two layers includes this model's interface dipole. Its error can only be judged from the band offsets, which have the functional's own error too. In our DFT code's HSE06 its barrier for holes from Al₀.₂₅Ga₀.₇₅N into amorphous Al₂O₃, at its (0001) face, is 0.77 eV (77%) under the median of 2 laboratories' measurements. Over this study's defects the size checks average 0.02, 0.03 and 0.07 eV at charges 0, ±1 and ±2 (about 9, 3 and 6% of the initial-state changes), though far-reaching forms have none. At ±3 and ±4, where few have one, the correction for the defect's images averages 0.4 eV (25%). No higher charge has one, so those are the least sure. ", "notes": ["With the defect in charge +2, O233 lies 1.4 Å from its own site in the clean stack; 4 bonds beyond the defect's own atoms have formed or broken, so the changes include a rearrangement of the stack."], "conventions": "A shift is positive where the binding energy is higher, and counts from a layer's mean line in the clean stack: Al 2p from that of the Al₀.₂₅Ga₀.₇₅N and O 1s from that of the amorphous Al₂O₃. A mean line is that of the layer's regular inner atoms, with their mean initial state and the mean screening of up to three of them. A shift's initial-state part is that of the core's Kohn–Sham level in the ground state, and its final-state part is the rest, which comes from how the hole is screened. Each binding energy is calculated as a difference from the same line in a gas, and put on an absolute scale by the measured Al 2p at 79.33 eV in Al(C₅H₇O₂)₃ (as given in Schaaf, Lawrence Berkeley Laboratory preprint LBL-4176, 1975, on an old scale that is probably about 0.2 eV low) and O 1s at 539.9 eV in H₂O (as given in Huang, J. Chem. Theory Comput., 20, 7990, 2024). A shift uses no measured value. The valence edge of Al₀.₂₅Ga₀.₇₅N is its bulk's, at the layer's middle in the clean stack, in each functional's own bands, and a crystal's includes spin–orbit coupling. Its distance from this cell's last filled level is our DFT code's, with r²SCAN's for PBEsol. A measurement from the Fermi level is higher by that level's height over the edge. An IAO charge is an atom's charge in our DFT code's intrinsic atomic orbitals, in HSE06, without the hole. Atoms keep their numbers in the clean stack. A depth counts from the plane that divides two layers, which an interface's own atoms can lie on either side of. Interface 1 is the Ga face, (0001), of Al₀.₂₅Ga₀.₇₅N under Al₂O₃. Interface 2 is the N face, (000-1), of Al₀.₂₅Ga₀.₇₅N under Al₂O₃. Added atoms follow the last. A change is an atom's binding energy with the defect, less its own in the clean stack. Places in Å count from the defect's centre, with z across the layers. A size check is what a cell of twice the area, relaxed again, would add to a line's initial-state part, going by the potential at that atom in our DFT code's HSE06. The values don't include it.", "mean_lines_of_the_clean_stack": [{"line": "Al 2p", "layer": "Al₀.₂₅Ga₀.₇₅N", "inner_atoms": 11, "of_which_a_hole_counts_in_the_mean": 1, "shift_eV": "the zero", "Al 2p binding energy from the valence edge of Al₀.₂₅Ga₀.₇₅N, eV": {"HSE06": 71.44, "r²SCAN": 71.99, "PBEsol": 72.3}, "standard_deviation_of_their_initial_state_shifts_in_PBEsol_eV": 0.08, "slope_of_the_layer's_initial_state_shifts_along_z_in_PBEsol_eV_per_nm": -0.04, "part of the line that is screening by the other layers, in the continuum model, eV": 0.04}, {"line": "Al 2p", "layer": "amorphous Al₂O₃", "inner_atoms": 27, "of_which_a_hole_counts_in_the_mean": 3, "shift_eV": {"HSE06": 1.28, "r²SCAN": 1.3, "PBEsol": 1.19}, "Al 2p binding energy from the valence edge of Al₀.₂₅Ga₀.₇₅N, eV": {"HSE06": 72.72, "r²SCAN": 73.29, "PBEsol": 73.49}, "standard_deviation_of_their_initial_state_shifts_in_PBEsol_eV": 0.39, "slope_of_the_layer's_initial_state_shifts_along_z_in_PBEsol_eV_per_nm": 0.51, "part of the line that is screening by the other layers, in the continuum model, eV": -0.08}, {"line": "O 1s", "layer": "amorphous Al₂O₃", "inner_atoms": 40, "of_which_a_hole_counts_in_the_mean": 3, "shift_eV": "the zero", "O 1s binding energy from the valence edge of Al₀.₂₅Ga₀.₇₅N, eV": {"HSE06": 528.96, "r²SCAN": 529.58, "PBEsol": 529.88}, "standard_deviation_of_their_initial_state_shifts_in_PBEsol_eV": 0.44, "slope_of_the_layer's_initial_state_shifts_along_z_in_PBEsol_eV_per_nm": 0.51, "part of the line that is screening by the other layers, in the continuum model, eV": -0.09}], "the_same_atoms_in_the_clean_stack": [{"atom": "Al262", "place": "5.0 Å into the amorphous Al₂O₃ from interface 1", "bonds_angstrom": {"O233": 1.785, "O170": 1.79, "O185": 1.801, "O267": 1.926, "O237": 1.987}, "iao_charge": 1.29, "Al 2p shift, eV": {"HSE06": 0.85, "r²SCAN": 0.88, "PBEsol": 0.78}, "parts_of_PBEsol's_shift_eV": {"initial_state": 0.13, "final_state": 0.65}}, {"atom": "O217", "place": "4.9 Å into the amorphous Al₂O₃ from interface 1", "bonds_angstrom": {"Al174": 1.689, "Al209": 1.729}, "bond_angles_degrees": [120], "iao_charge": -0.96, "O 1s shift, eV": {"HSE06": -1.36, "r²SCAN": -1.34, "PBEsol": -1.3}, "parts_of_PBEsol's_shift_eV": {"initial_state": -1.24, "final_state": -0.06}}, {"atom": "O264", "place": "1.3 Å into the amorphous Al₂O₃ from interface 2", "bonds_angstrom": {"Al208": 1.758, "Al195": 1.852, "Al226": 1.853}, "bond_angles_degrees": [108, 112, 122], "iao_charge": -0.89, "O 1s shift, eV": {"HSE06": 0.59, "r²SCAN": 0.57, "PBEsol": 0.53}, "parts_of_PBEsol's_shift_eV": {"initial_state": 0.61, "final_state": -0.08}}, {"atom": "O233", "place": "4.9 Å into the amorphous Al₂O₃ from interface 1", "bonds_angstrom": {"Al262": 1.785, "Al203": 1.918, "Al209": 1.933, "Al189": 2.067}, "iao_charge": -0.87, "O 1s shift, eV": {"HSE06": -0.1, "r²SCAN": -0.11, "PBEsol": -0.07}, "parts_of_PBEsol's_shift_eV": {"initial_state": -0.1, "final_state": 0.03}}], "with_the_defect": [{"charge": "+2", "net_spin_moment_mu_B": 0, "Fermi levels at which our DFT code's HSE06 has it lowest of the charges that stayed at the defect, in eV over the valence edge of Al₀.₂₅Ga₀.₇₅N where that layer comes nearest, in a gap of 3.71 eV": [0.0, 3.71], "place": "3.9 Å into the amorphous Al₂O₃ from interface 2", "new_bonds_angstrom": {"Al195–O217": 1.86, "Al195–O233": 1.97}, "broken_bonds_angstrom": {"Al189–O233": 3.44, "Al195–O264": 2.83, "Al196–O234": 2.8, "Al209–O233": 3.22, "Al220–O282": 2.97}, "atoms_with_a_hole": [{"atom": "Al262", "which": "2.2 Å from the defect's centre", "place": "4.8 Å into the amorphous Al₂O₃ from interface 1", "bonds_angstrom": {"O185": 1.743, "O233": 1.744, "O170": 1.787, "O267": 1.79}, "iao_charge": 1.32, "Al 2p shift, eV": {"HSE06": 1.76, "r²SCAN": 1.75, "PBEsol": 1.62}, "parts_of_PBEsol's_shift_eV": {"initial_state": 0.92, "final_state": 0.7}, "change_eV": {"HSE06": 0.9, "r²SCAN": 0.87, "PBEsol": 0.84}, "parts_of_PBEsol's_change_eV": {"initial_state": 0.78, "final_state": 0.06}, "size_check_eV": 0.03}, {"atom": "O217", "which": "3.2 Å from the defect's centre", "place": "5.2 Å into the amorphous Al₂O₃ from interface 1", "bonds_angstrom": {"Al209": 1.759, "Al174": 1.777, "Al195": 1.86}, "bond_angles_degrees": [109, 121, 125], "iao_charge": -0.9, "O 1s shift, eV": {"HSE06": 1.18, "r²SCAN": 1.15, "PBEsol": 1.07}, "parts_of_PBEsol's_shift_eV": {"initial_state": 0.9, "final_state": 0.17}, "change_eV": {"HSE06": 2.54, "r²SCAN": 2.49, "PBEsol": 2.36}, "parts_of_PBEsol's_change_eV": {"initial_state": 2.14, "final_state": 0.22}, "size_check_eV": 0.05}, {"atom": "O264", "which": "3.0 Å from the defect's centre", "place": "1.2 Å into the amorphous Al₂O₃ from interface 2", "bonds_angstrom": {"Al208": 1.694, "Al226": 1.739}, "bond_angles_degrees": [130], "iao_charge": -0.94, "O 1s shift, eV": {"HSE06": -0.72, "r²SCAN": -0.72, "PBEsol": -0.71}, "parts_of_PBEsol's_shift_eV": {"initial_state": -0.44, "final_state": -0.27}, "change_eV": {"HSE06": -1.31, "r²SCAN": -1.3, "PBEsol": -1.24}, "parts_of_PBEsol's_change_eV": {"initial_state": -1.05, "final_state": -0.19}, "size_check_eV": 0.06}, {"atom": "O233", "which": "1.1 Å from the defect's centre", "place": "4.7 Å into the amorphous Al₂O₃ from interface 2", "bonds_angstrom": {"Al262": 1.744, "Al203": 1.772, "Al195": 1.972}, "bond_angles_degrees": [96, 119, 145], "iao_charge": -0.89, "O 1s shift, eV": {"HSE06": 1.18, "r²SCAN": 1.15, "PBEsol": 1.08}, "parts_of_PBEsol's_shift_eV": {"initial_state": 1.03, "final_state": 0.05}, "change_eV": {"HSE06": 1.28, "r²SCAN": 1.26, "PBEsol": 1.15}, "parts_of_PBEsol's_change_eV": {"initial_state": 1.12, "final_state": 0.03}, "size_check_eV": 0.05}], "near_atoms_angstrom": {"O233": [-0.04, -0.65, -0.89], "Al195": [1.75, -0.76, -0.07], "O282": [1.69, 0.91, 0.6], "Al203": [-0.69, -2.09, -0.09], "Al262": [-0.32, 0.57, -2.11], "Al240": [0.68, 2.26, 0.05], "O260": [1.0, -2.31, 0.55], "O170": [0.94, 1.76, -1.67], "O185": [-1.9, 1.28, -1.9], "O264": [1.04, -0.95, 2.67], "O266": [-0.98, 2.89, 0.32], "Al208": [-0.01, 0.3, 3.12], "O250": [-2.2, -2.09, 0.8], "O187": [-1.69, -0.26, 2.7], "O217": [2.43, -1.17, -1.75], "O269": [0.47, 2.1, 2.68], "O184": [-3.25, 0.91, 0.91]}, "PBEsol's initial-state changes of the near atoms' lines, with no hole, eV": {"O233 1s": 1.12, "Al195 2p": 0.52, "O282 1s": 0.25, "Al203 2p": 0.3, "Al262 2p": 0.78, "Al240 2p": 0.54, "O260 1s": 0.52, "O170 1s": 0.92, "O185 1s": 0.85, "O264 1s": -1.05, "O266 1s": 0.65, "Al208 2p": 0.13, "O250 1s": 0.72, "O187 1s": 0.34, "O217 1s": 2.14, "O269 1s": 0.83, "O184 1s": 0.49}}, {"charge": "0", "net_spin_moment_mu_B": 0, "Fermi levels at which our DFT code's HSE06 has it lowest of the charges that stayed at the defect, in eV over the valence edge of Al₀.₂₅Ga₀.₇₅N where that layer comes nearest, in a gap of 3.71 eV": "none", "place": "3.9 Å into the amorphous Al₂O₃ from interface 2", "atoms_with_a_hole": [{"atom": "Al262", "which": "2.0 Å from the defect's centre", "place": "4.9 Å into the amorphous Al₂O₃ from interface 1", "bonds_angstrom": {"O233": 1.776, "O170": 1.784, "O185": 1.794, "O267": 1.884}, "iao_charge": 1.18, "Al 2p shift, eV": {"HSE06": 0.64, "r²SCAN": 0.63, "PBEsol": 0.6}, "parts_of_PBEsol's_shift_eV": {"initial_state": 0.27, "final_state": 0.33}, "change_eV": {"HSE06": -0.21, "r²SCAN": -0.25, "PBEsol": -0.18}, "parts_of_PBEsol's_change_eV": {"initial_state": 0.14, "final_state": -0.32}, "size_check_eV": 0.01}, {"atom": "O217", "which": "3.4 Å from the defect's centre", "place": "4.9 Å into the amorphous Al₂O₃ from interface 1", "bonds_angstrom": {"Al174": 1.688, "Al209": 1.729}, "bond_angles_degrees": [120], "iao_charge": -0.96, "O 1s shift, eV": {"HSE06": -1.4, "r²SCAN": -1.38, "PBEsol": -1.32}, "parts_of_PBEsol's_shift_eV": {"initial_state": -1.2, "final_state": -0.12}, "change_eV": {"HSE06": -0.04, "r²SCAN": -0.04, "PBEsol": -0.03}, "parts_of_PBEsol's_change_eV": {"initial_state": 0.03, "final_state": -0.06}, "size_check_eV": -0.01}, {"atom": "O264", "which": "2.9 Å from the defect's centre", "place": "1.3 Å into the amorphous Al₂O₃ from interface 2", "bonds_angstrom": {"Al208": 1.76, "Al226": 1.853, "Al195": 1.865}, "bond_angles_degrees": [108, 109, 122], "iao_charge": -0.9, "O 1s shift, eV": {"HSE06": 0.24, "r²SCAN": 0.24, "PBEsol": 0.23}, "parts_of_PBEsol's_shift_eV": {"initial_state": 0.52, "final_state": -0.29}, "change_eV": {"HSE06": -0.34, "r²SCAN": -0.33, "PBEsol": -0.3}, "parts_of_PBEsol's_change_eV": {"initial_state": -0.09, "final_state": -0.21}, "size_check_eV": -0.01}, {"atom": "O233", "which": "2.4 Å from the defect's centre", "place": "4.9 Å into the amorphous Al₂O₃ from interface 1", "bonds_angstrom": {"Al262": 1.776, "Al203": 1.908, "Al209": 1.947, "Al189": 2.153}, "iao_charge": -0.87, "O 1s shift, eV": {"HSE06": -0.31, "r²SCAN": -0.32, "PBEsol": -0.25}, "parts_of_PBEsol's_shift_eV": {"initial_state": 0.09, "final_state": -0.34}, "change_eV": {"HSE06": -0.21, "r²SCAN": -0.21, "PBEsol": -0.18}, "parts_of_PBEsol's_change_eV": {"initial_state": 0.19, "final_state": -0.37}, "size_check_eV": 0.01}], "near_atoms_angstrom": {"Al195": [1.49, -0.51, 0.81], "Al262": [-0.07, 0.36, -2.0], "Al203": [-0.66, -1.93, -0.29], "Al240": [0.59, 2.16, 0.12], "O233": [0.03, -1.42, -1.99], "O170": [1.08, 1.64, -1.54], "O260": [0.89, -2.3, 0.68], "O282": [1.87, 1.36, 1.11], "O185": [-1.72, 1.06, -1.87], "O264": [1.1, -0.82, 2.6], "O250": [-2.22, -2.03, 0.72], "O266": [-1.03, 2.93, 0.36], "Al208": [-0.11, 0.35, 3.13], "O187": [-1.73, -0.28, 2.75], "O217": [2.5, -0.94, -2.06], "O205": [3.41, -0.54, 0.48], "O184": [-3.24, 0.9, 0.95]}, "PBEsol's initial-state changes of the near atoms' lines, with no hole, eV": {"Al195 2p": -0.05, "Al262 2p": 0.14, "Al203 2p": -0.07, "Al240 2p": -0.06, "O233 1s": 0.19, "O170 1s": 0.24, "O260 1s": 0.09, "O282 1s": 0.03, "O185 1s": 0.14, "O264 1s": -0.09, "O250 1s": 0.02, "O266 1s": 0.05, "Al208 2p": -0.03, "O187 1s": -0.04, "O217 1s": 0.03, "O205 1s": -0.06, "O184 1s": 0.0}}], "agreement_of_the_functionals_on_the_changes": {"margin": 0.1, "all methods": {"on_each_atom's_sign": {"agree": 7, "disagree": 0, "too_close_to_tell": 1}, "on_each_pair's_order": {"agree": 26, "disagree": 0, "too_close_to_tell": 2}}, "r²SCAN against HSE06": {"on_each_atom's_sign": {"agree": 7, "disagree": 0, "too_close_to_tell": 1}, "on_each_pair's_order": {"agree": 26, "disagree": 0, "too_close_to_tell": 2}, "mean_difference": -0.015, "mean_absolute_difference_as_percent_of_the_mean_size": 2.3, "mean_absolute_difference_in_changes_between_atoms_as_percent_of_their_mean_size": 2.0}, "PBEsol against HSE06": {"on_each_atom's_sign": {"agree": 7, "disagree": 0, "too_close_to_tell": 1}, "on_each_pair's_order": {"agree": 27, "disagree": 0, "too_close_to_tell": 1}, "mean_difference": -0.0238, "mean_absolute_difference_as_percent_of_the_mean_size": 8.1, "mean_absolute_difference_in_changes_between_atoms_as_percent_of_their_mean_size": 7.5}}, "median minutes for one hole on 32 CPUs, with each functional starting from the last one's orbitals": {"PBEsol": 4.9, "r²SCAN": 5.6, "HSE06": 41.3}, "run_times": ["single points of the ground state in VASP, in PBEsol, then r²SCAN, then HSE06, 3 runs (284 to 285 atoms): 2,915 to 5,360 s each on 32 vCPUs (AMD EPYC, Intel Xeon).", "single points with a core hole in VASP, in PBEsol, then r²SCAN, then HSE06, 18 runs (284 to 285 atoms): 2,008 to 20,908 s each on 32 vCPUs (AMD EPYC, Intel Xeon)."]}